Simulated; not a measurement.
{"formula": "Ca2P2O7", "space_group": "C2/m", "property": "refractive index and optical absorption", "method": {"name": "r²SCAN by independent particles, moved to HSE06's gap, without excitons, local fields, phonons or spin–orbit coupling", "program": "dft", "known_error": "In our tests on 54 crystals with direct gaps over 1.2 eV, it missed the refractive index measured below the gap by 3% on average, while Abbe numbers were about a quarter too high, and absorption near the edge was often only half the measured."}, "notes": ["The onsets share the error of HSE06's gap. In our tests on 19 crystals other than halides to which it gave over 6 eV, HSE06 missed the measured gap, mostly an edge of absorption, by 0.65 eV on average, and was usually too narrow.", "The remaining notes are on the crystal's structure and ground state.", "The gap in r²SCAN is typically 20 to 30% too narrow, by our tests."], "caution": "The crystal's structure or ground state is in some doubt; see the notes after the results.", "structure": {"cell": {"a": 6.875, "b": 9.13, "c": 4.657, "beta": 100.86}, "sites": [["Ca", "4g", 0, 0.3084, 0], ["P", "4i", 0.214, 0, 0.4129], ["O", "2c", 0, 0, 0.5], ["O", "4i", 0.3599, 0, 0.7011], ["O", "8j", 0.2262, 0.1388, 0.2354]], "relaxed_in": "r²SCAN", "starting_structure": "a calculated one from the Alexandria database"}, "values": {"refractive_index_at_long_wavelengths": 1.61, "electronic_permittivity": 2.58, "refractive_index_at_589_nm": 1.62, "refractive_index_at_589_nm_by_polarisation": {"at 16° from c": 1.6, "at 27° from a": 1.62, "along b": 1.63}, "birefringence_at_long_wavelengths": 0.022, "birefringence_at_589_nm": 0.023, "abbe_number": 78, "onset_of_direct_absorption_at_1_per_μm_eV": 7.83, "onset_above_band_gap_eV": 0.66, "onset_of_direct_absorption_at_10_per_μm_eV": 8.67, "direct_absorption_at_589_nm_per_μm": 0, "efficiency_of_an_ideal_solar_cell_0.5_μm_thick_by_direct_absorption_percent": 0.0}, "measured": ["Measured on Ca2P2O7 (phase not stated): refractive index 1.585 (at 589 nm).", "Measured on Ca2P2O7 (phase not stated): refractive index 1.624 (at 589 nm, in the basal plane).", "Measured on Ca2P2O7 (phase not stated): refractive index 1.63 (at 589 nm, in the basal plane).", "Measured on Ca2P2O7 (β, P41): refractive index 1.63 (at 589 nm, in the basal plane)."], "ground_state": {"method": "r²SCAN", "program": "dft", "energy_above_hull_meV_per_atom": 21, "magnetic_order": "none"}, "notes_on_the_results": {"notes": ["Every transition is moved up by 1.20 eV, which makes the least direct gap 7.42 eV, as in HSE06. The band gap in HSE06 is 7.18 eV, and without phonons nothing is absorbed between the two.", "The transition across r²SCAN's least direct gap, at Γ, is weak: its Kane energy 2|p|²/m is 0.43 eV, as a mean over polarisations. The first transition at that point whose mean Kane energy is 1 eV or more lies 1.22 eV higher.", "Direct absorption that is under 1 per μm, but can still matter in a thick piece, begins at the least direct gap of 7.42 eV.", "Some polarisation reaches 1 per μm at 7.54 eV, and at 8.42 eV all of them do, a spread of 0.87 eV. The first polarisation lies at 29° from c and the last at 31° from a, 81° apart.", "Up to 14 eV, the mean ε₂, smoothed by 0.1 eV, has a peak of 4.1 at 11.6 eV.", "The remaining notes are on the crystal's structure and ground state.", "The crystal lies 21 meV per atom above another structure of this formula, in space group P4_1."]}, "run_times": {"this_property": ["HSE06 single point with band energies (11 atoms, 36 k-points, bands at 4 k-points): 9 s on 16 vCPUs (AMD EPYC).", "r²SCAN single point with independent-particle optics (11 atoms, 120 k-points, 60-point k-mesh for the optics, 81 bands, k·p interpolation between the k-points): 40 s on 4 vCPUs (AMD EPYC).", "r²SCAN single point with independent-particle optics (11 atoms, 120 k-points, 1 k-point for the optics, 33 empty bands): 12 s on 4 vCPUs (AMD EPYC).", "Together these used 5.9 vCPU-minutes."]}}